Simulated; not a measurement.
{"formula": "PdSn3", "space_group": "Cmce", "property": "surface energy and work function", "of": {"face": "(0 0 1)", "terminations": ["Sn (out of 3 Sn), with 2 Pd at 1.05 Å beneath it as cut", "2 Sn (out of 3 Sn), with 3 Sn at 1.04 Å, 2 Pd at 2.14 Å, 3 Sn at 3.24 Å, 3 Sn at 4.31 Å and 2 Pd at 5.41 Å beneath it as cut"]}, "method": {"name": "r²SCAN on a slab", "program": "dft", "known_error": "In our r²SCAN tests, work functions were 0.2 eV too low on average and up to 0.7 (37 faces of 16 crystals), and five elements' mean surface energies within 21% of measurement; compounds' are untested."}, "notes": ["The surface stress is rough: in our test on one face of a metal, it went from 0.8 to 1.9 N/m with the mesh and the thickness.", "The cut shares one plane's atoms unevenly between the two sides, and a face that ends in a whole plane can have very different values.", "The cut breaks 24.9 Sn–Sn (3.14 to 3.62 Å) and 14.2 Pd–Sn (2.80 to 2.86 Å) bonds per nm², for the two new faces together.", "The slab's two sides differ, so its energy and stress are their means, and any pair of numbers is in the order of the terminations.", "The slab is bare and stoichiometric. A learned potential (PET-OMat) chose its cut and starting positions, from which r²SCAN relaxed it, with its middle held. A reconstruction may have been missed, and no other thickness was tried.", "The values leave out spin–orbit coupling.", "The remaining notes are on the crystal's structure and ground state.", "r²SCAN puts grey tin, the reference for Sn, about 0.1 eV per atom too far below white tin, the metal (against the real difference in Mehl et al., arXiv:2010.07168). So a metal's formation energy can be about 0.1 eV too high for each Sn atom, as our fit to measured intermetallics also finds, with a wide scatter. That changes its energy above the hull only where elemental Sn is a competing phase."], "structure": {"cell": {"a": 17.357, "b": 6.486, "c": 6.527}, "sites": [["Pd", "8d", 0.0854, 0, 0], ["Sn", "8f", 0, 0.161, 0.3385], ["Sn", "16g", 0.1681, 0.1694, 0.6719]], "relaxed_in": "r²SCAN", "starting_structure": "a measured one from the Crystallography Open Database", "slab": {"atoms": 32, "thickness_A": 13.1, "surface_cell": {"a": 6.49, "b": 9.26, "gamma": 110.5}}}, "values": {"mean_surface_energy_J_per_m2": 0.67, "work_function_eV": [4.43, 4.2], "mean_tensile_surface_stress_averaged_over_directions_N_per_m": 0.3, "outer_atoms_move_out_from_slab_middle_A": [{"Sn": -0.05}, {"Sn": -0.26}]}, "ground_state": {"method": "r²SCAN", "program": "dft", "energy_above_hull_meV_per_atom": 50, "magnetic_order": "none"}, "notes_on_the_results": {"notes": ["Another cut of this face gives 0.73 J/m², as the mean of its two sides.", "Another cut of this face gives 0.73 J/m²."]}, "run_times": {"this_property": ["The learned potential PET-OMat, first guess at the structure, which DFT may not use (16 atoms): 9 s on 4 vCPUs (Intel Xeon).", "The learned potential PET-OMat, screening and relaxations of candidate slabs, 3 runs (at most 112 atoms): from 81 s (1 face) to 4.9 min (14 faces) on 16 vCPUs (AMD EPYC), summing to 7.7 min.", "r²SCAN relaxation in a fixed cell, 6 runs (cell with vacuum): from 58 s (32 atoms, 36 k-points, 5 steps) to 2.4 min (64 atoms, 12 k-points, 7 steps) on 16 vCPUs (AMD EPYC), summing to 8.7 min.", "r²SCAN single point, 10 runs: from 26 s (16 atoms, 810 k-points) to 3.1 min (64 atoms, 30 k-points, cell with vacuum) on 16 vCPUs (AMD EPYC), summing to 12 min.", "Together these used 7.5 vCPU-hours.", "These runs were for 6 cuts of its faces together."]}}